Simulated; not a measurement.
{"formula": "Cr4Ru", "space_group": "I4/m", "property": "Mössbauer parameters", "of": {"nucleus": "99Ru"}, "method": {"name": "r²SCAN", "program": "dft", "known_error": "In our tests its isomer shifts missed 11 measured ones by 0.06 mm/s on average, of a range of 1.9."}, "notes": ["The parameters are for atoms at rest. Velocities are for the γ ray of 89.4 keV. The coupling is eQVzz, for the excited level's tabulated quadrupole moment Q of +231 mb (Stone, IAEA, INDC(NDS)-0833, 2021).", "The hyperfine field rests on the calculated magnetic order, leaves out its orbital and dipolar parts, which can be as large, and isn't given as a value. In our tests on two oxides, with parallel spins, it was 0.9 and 2.9 times the measured one.", "The isomer shift is against Ru metal, from the density at the nucleus by a straight line that is fitted to the measured shifts of 11 sites. Four of those are complex ions, which we calculated in salts of our own choice. We haven't compared this nucleus's calculated couplings with measured ones.", "The gradients are those of the magnetic state, whose order, uneven filling of the orbitals or slight distortion can give a site a gradient or an asymmetry that the structure's symmetry forbids.", "The remaining notes are on the crystal's structure and ground state.", "r²SCAN puts the magnetic metals Cr, Fe and Co too low in energy beside many of their compounds, so one that has been made can seem unstable, most of all where that element is among its competing phases.", "r²SCAN can give a metal moments that are too large, or that the real one lacks, and can choose the wrong order."], "values": {"sites": {"Ru": {"isomer_shift_mm_per_s": 0.02, "quadrupole_coupling_mm_per_s": 0.31, "Vzz_1e21_V_per_m2": 4.04, "asymmetry": 0, "Vzz_axis": "along c", "contact_hyperfine_field_T": null}}}, "structure": {"cell": {"a": 6.645, "c": 2.944}, "sites": [["Cr", "8h", 0.1957, 0.3941, 0], ["Ru", "2a", 0, 0, 0]], "relaxed_in": "r²SCAN", "starting_structure": "a calculated one from the Alexandria database"}, "ground_state": {"method": "r²SCAN", "program": "dft", "energy_above_hull_meV_per_atom": 81, "magnetic_order": "antiferromagnetic"}, "notes_on_the_results": {"notes": ["At Ru the calculation gives a contact hyperfine field of size 12.2 T.", "By Löwdin's projections, Ru's d orbitals hold 7.34 electrons, and dxy + dx²−y² − (dxz + dyz)/2 − dz² is +0.16, with z along the axis of Vzz. These counts move charge from anions to cations, so they compare only between sites with like neighbours, and to about 0.03 electron. A positive imbalance makes Vzz more positive, but uneven p orbitals, which aren't counted, often outweigh it."]}, "run_times": {"this_property": ["r²SCAN single point with electric field gradients, 2 runs (10 atoms, spin-polarised): 38 s (1,372 k-points) and 1.8 min (3,078 k-points) on 16 vCPUs (Intel Xeon).", "r²SCAN single point (10 atoms, 704 k-points, spin-polarised): 14 s on 16 vCPUs (AMD EPYC).", "Together these used 42 vCPU-minutes."]}}